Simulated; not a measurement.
{"formula": "ZnP2", "space_group": "P4_32_12", "property": "self-trapping of a carrier as a small polaron", "of": {"carrier": "hole"}, "method": {"name": "r²SCAN supercell at one k-point, searched from several distortions in PBEsol, with the carrier's self-interaction avoided by taking its energy from an orbital of the distorted, neutral cell and its forces from a run with a twentieth of it", "program": "VASP 6.6.1, with our DFT code for the permittivities", "known_error": "In 34 cases in oxides and halides, of which only three were free holes, it agreed with measurement on whether a carrier traps itself."}, "notes": ["A starting distortion around a single atom was calculated for P and Zn. The valence-band top is mixed with Zn's 3d levels, which r²SCAN puts too high. That favours a free hole, so a hole that would trap itself may have been missed.", "The remaining notes are on the crystal's structure and ground state.", "The gap in r²SCAN is typically 20 to 30% too narrow, by our tests."], "values": {"trapping_energy_eV": 0.0}, "structure": {"cell": {"a": 5.059, "c": 18.432}, "sites": [["Zn", "8b", 0.1374, 0.3457, 0.1991], ["P", "8b", 0.0087, 0.0178, 0.374], ["P", "8b", 0.1808, 0.6967, 0.441]], "relaxed_in": "r²SCAN", "starting_structure": "a measured one from the Crystallography Open Database"}, "ground_state": {"method": "r²SCAN", "program": "our DFT code", "energy_above_hull_meV_per_atom": 0, "magnetic_order": "none"}, "notes_on_the_results": {"notes": ["The supercell has 96 atoms, and its images lie 10.1 Å apart. In that cell, at one mean-value k-point, away from Γ, VASP relaxed seven starting distortions with PBEsol, in which none bound the hole, and then the likeliest of them with r²SCAN. In r²SCAN, at that k-point, the undistorted cell's highest filled orbital is 71% on P and 29% on Zn, counting only what lies within spheres about the atoms.", "No self-trapped hole was found. From the likeliest starting structure it spread too far to count as localised in both functionals, even when the forces that it exerts on the atoms were artificially increased. So the trapping energy is given as 0. A large polaron, wider than the cell, isn't ruled out."]}, "run_times": {"this_property": ["Our DFT code, r²SCAN single point (24 atoms, 32 k-points): 16 s on 4 vCPUs (AMD EPYC).", "Our DFT code, r²SCAN DFPT Γ-point phonons, permittivity and Born charges with their ground state (24 atoms, 32 k-points, further k-points of its own for the field's response): 2.4 min on 16 vCPUs (AMD EPYC).", "pydefect, finite-size charge corrections: 3 s on 4 vCPUs (AMD EPYC)."]}}